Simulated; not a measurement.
{"formula": "YPd4Ga8", "space_group": "I4/mmm", "property": "optical response and colour of a metal", "method": {"name": "r²SCAN", "program": "dft", "known_error": "In our tests on 21 metals, its reflectance near 633 nm missed the measured one by 4 percentage points in the median, but by 19 to 28 in copper, TiN and AuAl₂, and in an earlier test by 38 in VN."}, "notes": ["The spectrum is that of independent particles, without local fields or spin–orbit coupling. The free electrons' damping isn't calculated, but taken as 0.1 eV. The transitions between bands are smeared by 0.1 eV, and their lifetimes, which would smooth peaks and dips, are left out.", "A reflectance is a flat surface's at normal incidence, and the colour is that of its mirror reflection in daylight. They and ε are means over polarisations. The film is free-standing and has that mean ε, and the sunlight is AM1.5G. The sphere is far smaller than the wavelength, and a value for a range is a mean over photon energy.", "The lowest plasmon is taken as the first energy at which ε₁ rises through zero with an ε₂ under 2, or under 5 if that zero is sharp. The strongest peak of energy loss can lie far higher. Over 8 eV ε₁ often grazes zero, so the plasmon can be many eV wide, and another zero could have counted. Its energy hasn't been tested against measurement."], "structure": {"cell": {"a": 8.736, "c": 5.533}, "sites": [["Y", "2a", 0, 0, 0], ["Pd", "8f", 0.25, 0.25, 0.25], ["Ga", "8i", 0.3493, 0, 0], ["Ga", "8j", 0.2812, 0.5, 0]], "relaxed_in": "r²SCAN", "starting_structure": "a calculated one from the Alexandria database"}, "values": {"unscreened_plasma_energy_of_free_electrons_eV": 4.69, "least_unscreened_plasma_energy_over_polarisations_eV": 4.16, "polarisation_of_plasmon_and_onset": "across c", "lowest_plasmon_eV": 14.73, "interband_onset_eV": null, "reflectance_percent": {"450 nm": 57, "550 nm": 60, "633 nm": 63, "650 nm": 62}, "permittivity_at_633_nm": {"ε1": -4.9, "ε2": 28}, "interband_ε2": {"0.5 eV": 79, "0.75 eV": 44, "1 eV": 33, "1.25 eV": 30, "1.5 eV": 29, "2 eV": 26, "3 eV": 13, "5 eV": 8.6}, "plasmonic_quality_−ε1/ε2_at_633_nm": 0.18, "colour_CIELAB": {"L*": 82, "a*": 0, "b*": 4, "C*": 4}, "sunlight_absorbed_by_an_opaque_piece_percent": 37, "daylight_through_a_10_nm_film_percent": 19, "width_of_hyperbolic_range_eV": 0.0, "absorption_of_a_small_sphere_in_water_um2_per_um3": {"400 to 700 nm": 15, "700 to 1350 nm": 4.3}, "mean_interband_ε2_from_800_to_2500_nm": 39}, "ground_state": {"method": "r²SCAN", "program": "dft", "energy_above_hull_meV_per_atom": 55, "magnetic_order": "none"}, "notes_on_the_results": {"notes": ["The free electrons' plasma energy is 4.69 eV (4.9 across c and 4.2 along c). The plasmon is given for light polarised across c, where the crystal conducts best. With the transitions between bands, the lowest plasmon lies at 14.73 eV, where that polarisation's ε₁ rises through zero and ε₂, with the free electrons' part, is 0.70.", "For light polarised across c, the ε₂ of the transitions between bands is already over 1 at 0.3 eV, the lowest energy that is looked at, so no onset is given. A clear window, in which it stays under 1 just above the plasmon, is looked for only where the plasmon lies under 5 eV.", "At 633 nm, by axis, ε is −7.7 + 25i across c and 0.57 + 33i along c. Depending on the polarisation, it reflects 63% across c and 61% along c, a contrast of 2 points.", "The absorption of a small sphere of it in water has no strong, clear peak between 0.5 and 5 eV, but rises to 61 μm² per μm³ by 5 eV. The sphere's plasmon needs ε₁ near −3.5 and a small ε₂.", "From 0.81 eV to 1.97 eV, ε₁ is negative for one polarisation and positive for another. But to count as hyperbolic it has to be larger in size than ε₂ in both, and no such range is 0.05 eV wide. Within that stretch it comes nearest at 1.12 eV, where ε is −16 + 33i across c and 11 + 29i along c."]}, "run_times": {"this_property": ["r²SCAN single point with independent-particle optics (13 atoms, 320 k-points, 80-point k-mesh for the optics, 184 bands, k·p interpolation between the k-points): 79 s on 4 vCPUs (Intel Xeon)."]}}